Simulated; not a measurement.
{"formula": "Sr6SnO8", "space_group": "Fm-3m", "property": "point defect", "of": {"defect": "Li on Sr's site"}, "method": {"name": "r²SCAN supercell at one k-point, searched from several starting structures in PBEsol, corrected for its size, and set against HSE06's band edges", "program": "VASP 6.6.1, with our DFT code for the band edges and the permittivity, and pydefect 0.10.1 for the correction", "known_error": "Twenty-four acceptors' levels were 0.26 eV from measured ones on average, and mostly too deep, and localised holes were up to 0.8 eV too deep; formation energies were 0.5 eV off for Schottky and Frenkel pairs, nearly all in halides, and a like calculation of neutral oxygen vacancies was 0.8 eV off."}, "notes": ["The remaining notes are on the crystal's structure and ground state.", "The gap in r²SCAN is typically 20 to 30% too narrow, by our tests."], "caution": "Some of these results are doubtful; see the notes after them.", "structure": {"cell": {"a": 10.135}, "sites": [["Sr", "24d", 0, 0.25, 0.25], ["Sn", "4a", 0, 0, 0], ["O", "8c", 0.25, 0.25, 0.25], ["O", "24e", 0.2105, 0, 0]], "relaxed_in": "r²SCAN", "starting_structure": "a calculated one, made by putting other elements into a structure from the Materials Project or the Crystallography Open Database and relaxing it with the learned potential PET-OMat"}, "values": {"host_band_gap_eV": 3.97, "stable_charges": [1, 0, -1], "further_charges_may_be_stable": true, "transition_levels": [{"charges": "+1/0", "above_valence_band_eV": null, "below_conduction_band_eV": null}, {"charges": "0/-1", "above_valence_band_eV": 1.23, "below_conduction_band_eV": 2.73, "kind": "hole localised at the defect"}], "formation_energy_with_fermi_level_at_valence_band_top_eV": {"+1": 1.0, "0": 1.66, "-1": 2.89}, "formation_energy_with_fermi_level_in_mid_gap_eV": 0.91, "growth_for_these_energies": {"favours_the_defect": "most", "chemical_potentials_from_elements_at_0_K_eV": {"Li": -2.44, "Sr": -4.85}, "in_equilibrium_with": ["the phases into which the crystal would decompose, in its place", "O₂ gas at 1000 K and 1 bar", "solid SrO from the Materials Project", "solid Sr₂SnO₄ from the Materials Project", "solid Li₈SnO₆ from the Materials Project"]}, "unpaired_electrons": {"+1": 0, "0": 1, "-1": 0}, "capture_of_a_carrier": {"charge_before": 0, "captures": "electron", "zero_phonon_line_eV": 2.73, "relaxation_energy_eV": 1.13, "mean_phonon_energy_meV": 44, "huang_rhys_factor": 25.7, "classical_barrier_to_nonradiative_capture_eV": 0.57, "emission_peak_if_radiative_eV": 1.6, "emission_width_at_300_K_eV": 0.63}}, "ground_state": {"method": "r²SCAN", "program": "our DFT code", "energy_above_hull_meV_per_atom": 31, "magnetic_order": "none"}, "notes_on_the_results": {"notes": ["Charges from +3 to −1 were calculated, in a supercell of 60 atoms whose images lie 10.1 Å apart. There, at one mean-value k-point, away from Γ, VASP relaxed 16 defect structures with PBEsol, and then, with r²SCAN, the best at each charge that the defect held. A relaxation stops, often at its first step in the second functional, once it is predicted to gain under 4 meV more in the first or 8 meV in the second, and that gain is counted. One that runs out of steps may have up to 50 meV left. The size correction (after Kumagai and Oba) uses a static permittivity of 12.1.", "Aligned by the mean electrostatic potential, HSE06's valence-band top lies 0.79 eV below r²SCAN's, and its conduction-band bottom 0.28 eV above r²SCAN's, whose gap is 2.90 eV with the supercell's settings. These values leave out spin–orbit coupling, which hardly changes the ground state's gap. Unless it is said below, a deep level stays put while those edges move, so its depth changes by that edge's shift.", "The level (+1/0) isn't settled, since if the localised hole comes out too deep, it comes out too near the valence band. The crossing (+1/−1) doesn't depend on that, and lies 0.95 eV above the valence-band top. At the level (0/−1) the hole is localised on a single O (one with 1 Sn and 3 Sr neighbours). Its energy is taken from the orbital that it empties, in the distorted cell with that orbital filled, since r²SCAN would spread it out, and moves with the valence-band top from r²SCAN to HSE06.", "At a charge of −1, it has 3 O at 2.03 to 2.15 Å, where Sr had 6 O at 2.53 to 2.57 Å (of which 3 O are now 3.08 to 3.30 Å away), and lies 0.7 Å off the site. At a charge of +1, it has 4 O at 1.96 to 2.36 Å, where Sr had 6 O at 2.53 to 2.57 Å (of which 2 O are now 3.14 to 3.46 Å away), and lies 0.8 Å off the site, and one O atom has moved 2.6 Å off its site, and two O have formed a bond of 1.49 Å. At a charge of 0 the defect has the localised hole. 67% of its orbital is on one O, with 24% on another O nearby. The first O's bond to Sn, of 2.09 Å, lengthens by 0.05 Å, and its 3 bonds to Sr, of 2.47 Å, lengthen by between 0.03 and 0.13 Å.", "These energies put the crystal 31 meV per atom above its competing phases of other formulas, so it is taken as level with them, which narrows the chemical potentials' range or fixes them.", "At a charge of 0 the defect can capture an electron from the conduction-band bottom, which frees 2.73 eV. The atoms then move, by 3.1 amu^½ Å in mass-weighted distance, and give 1.13 eV to phonons, so the emission peaks at 1.60 eV. Of that relaxation, 0.38 eV is the correction for the cell's size, mostly for the ions' polarisation beyond it. The motion and its forces are only those within the cell. By the forces that set off that motion, the phonons' mean energy is 44 meV, and so the Huang–Rhys factor is 26. That makes the band 0.53 eV wide at half its height in the cold, and 0.63 eV at 300 K. The two states' parabolas cross 0.57 eV up, which is the classical barrier to capture without light. Any error in HSE06's gap passes into these energies. Stiff modes rule the phonons' mean energy, so the Huang–Rhys factor is a lower bound. In our tests in GaN, this method's emission peaks were 0.15 to 0.9 eV too low.", "These further numbers aren't settled. A state at a charge of +2 isn't counted, since this method can't put a further, loosely held hole on the same footing as the trapped first one. If it is counted, then by r²SCAN's own states, at +3, +2, +1, 0 and −1, without the trapped one, (+2/+1) lies 0.50 eV above the valence-band top.", "By this method a hole also traps itself in the perfect crystal, by 0.61 eV, so no more than the rest of its depth binds it to the defect.", "These numbers aren't settled, and are only for information. Counted from the valence-band top, the runs put the level (+1/0) at 0.67 eV.", "O₂ is taken as no richer than at 1000 K and 1 bar, and all else is at 0 K. With the Fermi level less than 1.07 eV below the conduction-band bottom its energy is below zero, so it would form until it had pushed the Fermi level back.", "The charge 0 is stable by only 0.28 eV, which is within this method's error, so it may not be stable at all. This Li has no valence electron left to give once the defect's charge is −1, so at +1 the further holes are on the host's atoms. Only the nearest neighbours are listed, so longer bonds may be left out. HSE06 often makes so wide a gap too narrow, by a few tenths of an eV or, in the widest, by over 2 eV, so levels may lie further from one edge or both than is given, and one just inside the true gap may be missed. The edges' error also passes into the formation energies of charged states, and of those with a shallow or localised carrier."]}, "run_times": {"this_property": ["Our DFT code, r²SCAN single point (15 atoms, 4×4×4 k-mesh): 11 s on 4 vCPUs (Intel Xeon 6975P-C).", "Our DFT code, HSE06 single point (15 atoms, 4×4×4 k-mesh): 19 s on 16 vCPUs (Intel Xeon 6975P-C).", "Our DFT code, r²SCAN single point with band energies (15 atoms, 4×4×4 k-mesh, bands at 4 k-points): 7 s on 4 vCPUs (Intel Xeon Platinum 8488C).", "Our DFT code, r²SCAN DFPT Γ-point phonons, permittivity and Born charges with their ground state (15 atoms, 4×4×4 k-mesh, further k-points of its own for the field's response): 35 s on 16 vCPUs (AMD EPYC).", "pydefect, finite-size charge corrections, 28 runs: 2 to 5 s each on 4 vCPUs, summing to 88 s.", "Its runs, timed or not, include those on the perfect crystal, and any on an element, but not those behind its hull of competing phases."]}}